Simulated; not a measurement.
{"formula": "BaCeCuTeS2", "space_group": "Cmcm", "property": "Bader charges", "method": {"name": "r²SCAN+rVV10, with Bader's analysis of the density", "program": "our DFT code", "known_error": "In our tests on over 100 crystals, our DFT code's and VASP's mean charges of an element differed by 0.01 e in the median, and by about 0.3 e at most, in perchlorates, where our DFT code's match a calculation with all the electrons."}, "notes": ["A Bader charge is not an oxidation state: in a salt it's usually smaller, and in an alloy it also counts how the atoms share the space.", "Our own script averages the atoms' charges, and gives any maximum of the density on a bond between two like atoms of a non-metal or metalloid to those atoms.", "The values leave out spin–orbit coupling.", "The remaining notes are on the crystal's structure and ground state.", "r²SCAN leaves the 4f electron of trivalent Ce at the Fermi level, which can make an insulator a metal. A partly filled 4f shell has several states in r²SCAN, and a calculation can end in one that is up to 0.1 eV per atom above the lowest.", "Beside the open 4f shell of trivalent Ce, Eu or Yb, the gap in r²SCAN+rVV10 usually opens at the 4f levels, and was 4 to 8 times too narrow in our tests on five oxides.", "r²SCAN+rVV10 can choose the wrong magnetic order, or give one to a crystal that really has none."], "caution": "The crystal's structure or ground state is in some doubt; see the notes after the results.", "structure": {"cell": {"a": 4.204, "b": 14.313, "c": 11.456}, "sites": [["Ba", "4c", 0, 0.22, 0.25], ["Ce", "4a", 0, 0, 0], ["Cu", "4c", 0, 0.5227, 0.25], ["Te", "4c", 0, 0.9099, 0.25], ["S", "8f", 0, 0.382, 0.585]], "relaxed_in": "r²SCAN+rVV10", "starting_structure": "a calculated one from the Open Quantum Materials Database"}, "values": {"mean_charges_e": {"Ba": 1.46, "Ce": 1.8, "Cu": 0.28, "Te": -1.04, "S": -1.25}, "mean_basin_volumes_Å3": {"Ba": 28.4, "Ce": 20.9, "Cu": 14.7, "Te": 41.5, "S": 33.5}}, "ground_state": {"method": "r²SCAN+rVV10", "program": "our DFT code", "energy_above_hull_meV_per_atom": 54, "magnetic_order": "antiferromagnetic", "kind_of_order_is_decided_in_this_method": false}, "notes_on_the_results": {"notes": ["The remaining notes are on the crystal's structure and ground state.", "The magnetic order is undecided, since the lowest states are too close to rank with confidence.", "The gap depends on the order: in r²SCAN+rVV10 and on the same k-points, another state, with a net moment of 1.0 μB per formula unit, has a gap that is 0.07 eV narrower."]}, "run_times": {"this_property": ["Our DFT code, r²SCAN+rVV10 single point with Bader charges (24 atoms, 72 k-points, spin-polarised): 8.1 min on 16 vCPUs (Intel Xeon)."]}}